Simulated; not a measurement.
{"formula": "EuTe", "space_group": "Fm-3m", "property": "the elastic constants, and the bulk, shear and Young's moduli, in a hybrid", "method": {"name": "small strains in a hybrid, starting from the crystal as relaxed in r²SCANh", "program": "dft", "run_in": "r²SCANh", "as_run": ["The DFT code strained the relaxed crystal in r²SCANh. Its stresses aren't corrected for its coarse k-mesh, since r²SCAN may not hold this insulator's state."], "in_general": "The crystal is strained slightly along each independent direction, in the hybrid that relaxed it and its own magnetic order. Each cell's atoms are relaxed on a coarse k-mesh, and r²SCAN's change of stress on a fine one corrects for that, except in a magnetic or correlated insulator, or where a strain nearly closes r²SCAN's gap. The moduli are Hill's means at 0 K. The DFT code relaxes the crystal and each strained cell's atoms, and gives the stresses. Our own scripts combine them and fit the constants."}, "notes": ["The DFT code strained the relaxed crystal in r²SCANh. Its stresses aren't corrected for its coarse k-mesh, since r²SCAN may not hold this insulator's state."], "structure": {"cell": {"a": 6.611}, "sites": [["Eu", "4a", 0, 0, 0], ["Te", "4b", 0.5, 0.5, 0.5]], "relaxed_in": "r²SCANh", "starting_structure": "a measured one from the Crystallography Open Database"}, "values": {"bulk_modulus_in_GPa": 36, "shear_modulus_in_GPa": 25, "Young's_modulus_in_GPa": 60}, "notes_on_the_results": {"notes": ["Elastic constants in GPa (atoms relaxed under strains of about 1%, averaged over magnetic domains): C₁₁ = 90.9, C₁₂ = 8.6, C₄₄ = 17.2.", "A polycrystal, by Hill's mean: bulk modulus 36.0 GPa, shear modulus 24.6 GPa, Young's modulus 60.0 GPa, Poisson's ratio 0.22."]}, "run_times": {"this_calculation": ["r²SCANh relaxation in a fixed cell for the elastic constants, 5 runs (4 atoms, 196 k-points, spin-polarised, 1 step): 4.8 to 10 min each on 16 vCPUs (AMD EPYC), summing to 36 min."]}}